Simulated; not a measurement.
{"formula": "LaPt2ZnSi", "space_group": "P4/nmm", "property": "surface energy and work function", "of": {"face": "(1 0 0)", "termination": "LaPt2ZnSi, with LaPt2ZnSi at 2.12 Å beneath it as cut"}, "method": {"name": "r²SCAN on a slab", "program": "dft", "known_error": "In our r²SCAN tests, work functions were 0.2 eV too low on average and up to 0.7 (37 faces of 16 crystals), and five elements' mean surface energies within 21% of measurement; compounds' are untested."}, "notes": ["The surface stress is rough: in our test on one face of a metal, it went from 0.8 to 1.9 N/m with the mesh and the thickness.", "The cut breaks 13.5 La–Pt (3.18 to 3.37 Å), 9.0 La–Si (3.29 Å), 4.5 La–Zn (3.36 Å), 4.5 Pt–Pt (3.00 Å), 4.5 Pt–Si (2.47 Å), 4.5 Pt–Zn (2.63 Å) and 4.5 Zn–Zn (3.00 Å) bonds per nm², for the two new faces together.", "The slab is bare and stoichiometric. A learned potential (PET-OMat) chose its cut and starting positions, from which r²SCAN relaxed it. A reconstruction may have been missed, and no other thickness was tried.", "The values leave out spin–orbit coupling."], "structure": {"origin_choice": 2, "cell": {"a": 4.244, "c": 10.454}, "sites": [["La", "2c", 0.25, 0.25, 0.2503], ["Pt", "2a", 0.75, 0.25, 0], ["Pt", "2c", 0.25, 0.25, 0.6485], ["Zn", "2b", 0.75, 0.25, 0.5], ["Si", "2c", 0.25, 0.25, 0.8791]], "relaxed_in": "r²SCAN", "starting_structure": "a guess, made by putting other elements into another crystal's structure, and relaxing or resizing it with learned potentials", "slab": {"atoms": 30, "thickness_A": 12.7, "surface_cell": {"a": 4.24, "b": 10.45, "gamma": 90.0}}}, "values": {"surface_energy_J_per_m2": 1.13, "work_function_eV": 3.59, "tensile_surface_stress_averaged_over_directions_N_per_m": 1.4, "outer_atoms_move_out_from_slab_middle_A": {"La": -0.12, "Pt": {"least": -0.29, "greatest": -0.07}, "Zn": -0.07, "Si": 0.04}}, "ground_state": {"method": "r²SCAN", "program": "dft", "energy_above_hull_meV_per_atom": 1, "magnetic_order": "none"}, "run_times": {"this_property": ["The learned potential PET-OMat, first guess at the structure, which DFT may not use (10 atoms): 12 s on 4 vCPUs (AMD EPYC).", "The learned potential PET-OMat, screening and relaxations of candidate slabs, 3 runs (at most 112 atoms): from 30 s (1 face) to 3.0 min (13 faces) on 16 vCPUs (Intel Xeon), summing to 4.0 min.", "r²SCAN relaxation in a fixed cell, 4 runs (cell with vacuum): from 13 s (10 atoms, 81 k-points, 5 steps) to 65 s (40 atoms, 18 k-points, 5 steps) on 16 vCPUs (Intel Xeon), summing to 3.1 min.", "r²SCAN single point, 7 runs: from 13 s (10 atoms, 1,183 k-points) to 2.1 min (40 atoms, 45 k-points, cell with vacuum) on 16 vCPUs (Intel Xeon), summing to 6.5 min.", "r²SCAN single point (10 atoms, 169 k-points, cell with vacuum): 44 s on 4 vCPUs (Intel Xeon).", "Together these used 3.7 vCPU-hours.", "These runs were for 4 cuts of its faces together."]}}